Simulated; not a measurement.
{"subject": "A step of wet etching: the Si–N bond of Si(OH)₂F–NHSiH₃, attacked in water by HF₂⁻, with 3 further water molecules", "context": "The cluster is a free molecule that stands for one site of silicon nitride, with no lattice to hold it. The etchant is met in buffered and dilute HF. Clusters and etchants are crossed systematically, so this needn't be a workable etch, and one step's rate isn't a film's etch rate.", "cluster_smiles": "O[Si:1](O)(F)[NH:2][SiH3]", "etchant_smiles": "[F-:3].F", "numbered_atoms": "1 is the centre, 2 leaves it, and 3 or an atom like it attacks. Protons on N, O, S and halogens are free to move, so the names are of the starting forms.", "total_charge": -1, "method": {"search": "A learned potential (OrbMol-v2), with a correction for the solvent that we fitted to DFT, searched at random for the complexes, intermediates and saddles, with protons passing directly or by way of the other molecules. It kept only paths on which the named etchant breaks the named bond, though a water may bind the centre too, and which leave the cluster's other bonds whole. So an attack by another of the molecules, on another bond or on a capping group may be faster. Most of that search ran on a quicker network that we taught to copy the potential, which then refined the lowest. All structures are closed shells, so no path by way of radicals, or of the solid's own electrons and holes, was searched.", "structures_and_vibrations": "B3LYP-D4 in PySCF, in a C-PCM continuum of water with SMD's radii (but at least 2 Å for metals), then converged the lowest candidates, followed each saddle downhill to both its ends by relaxations in short steps, and gave the vibrations, by differences of its forces. Its basis is def2-SVP on H to F, and def2-TZVP on heavier atoms without the main groups' f functions, with diffuse functions on N, chalcogens and halogens. Every structure, vibration and energy here is from DFT or beyond. ", "energies": "Final energies are single points by PySCF, in the def2-TZVPD basis with density fitting, in SMD's continuum of water at 25 °C, with SMD18's radii for Br and I and at least 2 Å for each metal. Elements past Kr have def2's scalar-relativistic core potentials, and there is no other relativity, no spin–orbit coupling and no counterpoise correction. The second continuum is C-PCM, with 1.2 times the van der Waals radii (1.32 Å for H, and at least 2.4 Å for metals) and no surface tensions. The values in a vacuum are on the same structures. There most ions with two or more negative charges don't bind their last electrons, which only the basis holds in. CCSD(T) is a composite estimate of its basis limit in a vacuum, with ωB97M-V's solvation energy added: Hartree–Fock in quadruple zeta, MP2's correlation extrapolated from triple and quadruple zeta (both by PySCF), and Psi4's DLPNO-CCSD(T) less its local MP2 in triple zeta, with its normal cut-offs, but for a tight one on pairs and looser ones on triples. The bases are jun-cc-pV(n+d)Z for H, B to F and Al to Cl, cc-pwCVnZ for the d block, and aug-cc-pwCVnZ less its highest diffuse shell for the heavier p block, with core potentials from Cu on. The d block's outer cores and the heavier p block's d shells are correlated, and other cores are frozen. On 14 small reactions of ours, the local approximation was 0.014 eV (0.6% of their mean size) from canonical CCSD(T) on average, and at most 0.04 eV (3%), and bound every complex a little too weakly.", "charges_and_bond_orders": "Charges, Wiberg's bond orders (both in intrinsic atomic orbitals) and frontier levels are ωB97M-V's in SMD. Atoms are numbered by their lines in that point's own structure, and angles are in degrees.", "free_energies": "A free energy adds to each method's energy the zero-point and thermal terms of a rigid rotor and harmonic oscillator, with Grimme's free-rotor entropy for soft modes, at 1 mol/L. Each state is the lowest arrangement that was found for it, with no symmetry number or entropy of conformers, so values are for one bond. Changes of conformer and of hydrogen bonds, the moves of protons away from an intermediate's centre or within the reactants' and products' complexes, and a metal's uptake of water are all taken to be fast.", "barriers_and_rates": "The barrier is the largest rise in free energy along the path, from the separate reactants, their complex, or any intermediate that is reached before that rise's top. B3LYP-D4, with estimated thermal terms, judges which minima off the path are so reached. But where such a minimum seemed deep enough to raise the barrier, and its way in lay within about 30 kJ/mol of that top, ωB97M-V at 25 °C settles it for all methods. Every method's barrier is along the path that is lowest by ωB97M-V, which needn't be its own lowest. Rates are Eyring's, with no tunnelling or recrossing. The continuum is that of pure water at 25 °C at every temperature, which is a rough stand-in for a hot or concentrated bath, and its own entropy is counted in the energy. Bringing molecules together costs a gas's entropy here, so a barrier from the separate reactants probably grows too fast with temperature, by roughly 15 kJ/mol in 100 K, and these rates give no reliable activation energy."}, "known_errors": "These calculations missed their check against measurements, in every method. On 31 measured rates of molecules in water, ωB97M-V's barriers are 13 kJ/mol (17%) off on average, which is over a hundredfold in rate. It orders 49 of 53 clearly different pairs of molecules' rates rightly, but its differences are about as far off as the measured ones are large. Against 19 etch rates of Si, Ge and their compounds, each taken as one site's barrier, it's 27 kJ/mol (30%) off, and orders only 16 of 21 clear pairs rightly, so it doesn't predict selectivities. Its 22 activation energies are 30 kJ/mol (51%) too low on average. No molecule tested an oxidation, fluoride's attack on Si, or any bond of Si or Ge but Si–O, and nothing tested HfO₂, ZrO₂, a low-k film or any III–V compound but AlN. For Si–N bonds, ωB97M-V's barriers are 38 kJ/mol (40%) too low on average against six etch rates of silicon nitride, and they wrongly make it faster than silica in dilute HF. In our own tests, three new searches in place of the one, with an earlier and less thorough way of following them up, moved 102 barriers by 4 kJ/mol (6%) on average, 13 of them by over 10, and by at most 26. Converging and vibrating the structures again in a triple-zeta basis on every atom moved 21 smaller cases' barriers by 1.2 kJ/mol (1.4%) on average, and by at most 4. The forces leave out the grid's response. Adding it, on a finer grid, moved 34 structures' free energies by 0.3 kJ/mol on average (0.4% of a typical barrier), and by at most 3.", "separate_reactants": {"about": "The zero of every level is the cluster alone at 1 mol/L, and the etchant together with its waters at 1 mol/L, each in the continuum. The etchant's waters are arranged as in a further search, for forms with fewer hydrogen bonds, whose softer vibrations lower the free energy. ", "cluster": {"centre": "Si2", "centre's_charge": 1.97, "centre's_neighbours": [{"atoms": "Si2–N5", "group": "NH(Si), which leaves", "length_ang": 1.689, "bond_order": 0.81, "charge": -1.22, "hydrogen_bonds_accepted": 0}, {"atoms": "Si2–O1", "group": "OH", "length_ang": 1.632, "bond_order": 0.77, "charge": -0.91, "hydrogen_bonds_accepted": 0, "angle_from_the_leaving_atom": 114}, {"atoms": "Si2–O3", "group": "OH", "length_ang": 1.63, "bond_order": 0.76, "charge": -0.91, "hydrogen_bonds_accepted": 0, "angle_from_the_leaving_atom": 106}, {"atoms": "Si2–F4", "group": "F", "length_ang": 1.616, "bond_order": 0.61, "charge": -0.59, "hydrogen_bonds_accepted": 0, "angle_from_the_leaving_atom": 113}], "highest_filled_eV": -10.157, "lowest_empty_eV": 0.668}, "etchant_with_its_waters": {"molecules": "HF₂⁻ + 3 H₂O", "highest_filled_eV": -11.33, "imaginary_modes_counted_as_real_per_cm": ["52i"]}}, "mechanism": "associative: the centre takes a new group, and the bond breaks afterwards", "lowest_path_found": [{"point": "the reactants' complex", "molecules": "Si₂H₆NO₂F + HF₂⁻ + 3 H₂O", "free_energy_at_25_C_kJ_per_mol": {"ωB97M-V": 19.1, "PBE0-D3(BJ)": 9.7, "r²SCAN-D4": 5.5, "LC-ωPBE-D3(BJ)": 22.5, "CCSD(T)": 24.3, "ωB97M-V in C-PCM": 12.8}, "energy_without_thermal_terms_by_ωB97M-V_kJ_per_mol": -59.3, "centre": "Si2", "centre's_charge": 1.94, "centre's_neighbours": [{"atoms": "Si2–N5", "group": "NH(Si), which leaves", "length_ang": 1.718, "bond_order": 0.75, "charge": -1.2, "hydrogen_bonds_accepted": 1}, {"atoms": "Si2–O1", "group": "OH", "length_ang": 1.619, "bond_order": 0.79, "charge": -0.94, "hydrogen_bonds_accepted": 0, "angle_from_the_leaving_atom": 111}, {"atoms": "Si2–O3", "group": "OH", "length_ang": 1.617, "bond_order": 0.8, "charge": -0.94, "hydrogen_bonds_accepted": 0, "angle_from_the_leaving_atom": 111}, {"atoms": "Si2–F4", "group": "F", "length_ang": 1.619, "bond_order": 0.6, "charge": -0.59, "hydrogen_bonds_accepted": 0, "angle_from_the_leaving_atom": 110}]}, {"point": "saddle 1", "what": "Between the two ends of its descents, Si2–F7 forms and H18 moves from O9 to F8.", "unstable_mode_per_cm": "145i", "that_mode_mostly_changes": ["Si2–F7"], "free_energy_at_25_C_kJ_per_mol": {"ωB97M-V": 45.6, "PBE0-D3(BJ)": 43.7, "r²SCAN-D4": 31.5, "LC-ωPBE-D3(BJ)": 50.7, "CCSD(T)": 59.8, "ωB97M-V in C-PCM": 41.5}, "energy_without_thermal_terms_by_ωB97M-V_kJ_per_mol": -35.4, "centre": "Si2", "centre's_charge": 1.92, "centre's_neighbours": [{"atoms": "Si2–N5", "group": "NH(Si), which leaves", "length_ang": 1.704, "bond_order": 0.79, "charge": -1.2, "hydrogen_bonds_accepted": 0}, {"atoms": "Si2–O1", "group": "OH", "length_ang": 1.642, "bond_order": 0.73, "charge": -0.91, "hydrogen_bonds_accepted": 1, "angle_from_the_leaving_atom": 118}, {"atoms": "Si2–O3", "group": "OH", "length_ang": 1.649, "bond_order": 0.74, "charge": -0.92, "hydrogen_bonds_accepted": 0, "angle_from_the_leaving_atom": 121}, {"atoms": "Si2–F4", "group": "F", "length_ang": 1.643, "bond_order": 0.57, "charge": -0.62, "hydrogen_bonds_accepted": 0, "angle_from_the_leaving_atom": 101}, {"atoms": "Si2–F7", "group": "F", "length_ang": 2.361, "bond_order": 0.14, "charge": -0.67, "hydrogen_bonds_accepted": 1, "angle_from_the_leaving_atom": 78}], "other_changing_bonds": [{"atoms": "F8–H18", "length_ang": 1.215, "bond_order": 0.34}, {"atoms": "O9–H18", "length_ang": 1.141, "bond_order": 0.49}]}, {"point": "intermediate 1", "what": "an adduct", "molecules": "Si₂H₆NO₂F₂⁻ + HF + 3 H₂O", "free_energy_at_25_C_kJ_per_mol": {"ωB97M-V": 14.0, "PBE0-D3(BJ)": 15.5, "r²SCAN-D4": 3.7, "LC-ωPBE-D3(BJ)": 22.7, "CCSD(T)": 19.7, "ωB97M-V in C-PCM": 9.1}, "energy_without_thermal_terms_by_ωB97M-V_kJ_per_mol": -77.1, "centre": "Si2", "centre's_charge": 1.9, "centre's_neighbours": [{"atoms": "Si2–N5", "group": "NH(Si), which leaves", "length_ang": 1.728, "bond_order": 0.76, "charge": -1.19, "hydrogen_bonds_accepted": 0}, {"atoms": "Si2–O1", "group": "OH", "length_ang": 1.691, "bond_order": 0.67, "charge": -0.89, "hydrogen_bonds_accepted": 1, "angle_from_the_leaving_atom": 122}, {"atoms": "Si2–O3", "group": "OH", "length_ang": 1.695, "bond_order": 0.66, "charge": -0.88, "hydrogen_bonds_accepted": 1, "angle_from_the_leaving_atom": 122}, {"atoms": "Si2–F4", "group": "F", "length_ang": 1.736, "bond_order": 0.44, "charge": -0.62, "hydrogen_bonds_accepted": 1, "angle_from_the_leaving_atom": 89}, {"atoms": "Si2–F7", "group": "F", "length_ang": 1.728, "bond_order": 0.48, "charge": -0.66, "hydrogen_bonds_accepted": 0, "angle_from_the_leaving_atom": 92}]}, {"point": "saddle 2", "what": "Between the two ends of its descents, H18 moves from F8 to O11 and H23 moves from O11 to N5.", "unstable_mode_per_cm": "1028i", "that_mode_mostly_changes": ["N5–H23", "O11–H23"], "free_energy_at_25_C_kJ_per_mol": {"ωB97M-V": 38.7, "PBE0-D3(BJ)": 32.0, "r²SCAN-D4": 18.1, "LC-ωPBE-D3(BJ)": 38.5, "CCSD(T)": 50.2, "ωB97M-V in C-PCM": 35.3}, "energy_without_thermal_terms_by_ωB97M-V_kJ_per_mol": -45.0, "centre": "Si2", "centre's_charge": 1.92, "centre's_neighbours": [{"atoms": "Si2–N5", "group": "NH(Si), which leaves", "length_ang": 1.815, "bond_order": 0.58, "charge": -1.07, "hydrogen_bonds_accepted": 1}, {"atoms": "Si2–O1", "group": "OH", "length_ang": 1.667, "bond_order": 0.71, "charge": -0.9, "hydrogen_bonds_accepted": 1, "angle_from_the_leaving_atom": 117}, {"atoms": "Si2–O3", "group": "OH", "length_ang": 1.671, "bond_order": 0.73, "charge": -0.91, "hydrogen_bonds_accepted": 0, "angle_from_the_leaving_atom": 121}, {"atoms": "Si2–F4", "group": "F", "length_ang": 1.706, "bond_order": 0.49, "charge": -0.66, "hydrogen_bonds_accepted": 0, "angle_from_the_leaving_atom": 89}, {"atoms": "Si2–F7", "group": "F", "length_ang": 1.731, "bond_order": 0.46, "charge": -0.65, "hydrogen_bonds_accepted": 0, "angle_from_the_leaving_atom": 88}], "other_changing_bonds": [{"atoms": "N5–H23", "length_ang": 1.296, "bond_order": 0.42}, {"atoms": "F8–H18", "length_ang": 1.38, "bond_order": 0.23}, {"atoms": "O11–H18", "length_ang": 1.053, "bond_order": 0.61}, {"atoms": "O11–H23", "length_ang": 1.228, "bond_order": 0.41}]}, {"point": "intermediate 2", "what": "an adduct", "molecules": "Si₂H₇NO₂F₂ + F⁻ + 3 H₂O", "free_energy_at_25_C_kJ_per_mol": {"ωB97M-V": 0.5, "PBE0-D3(BJ)": 3.1, "r²SCAN-D4": -9.0, "LC-ωPBE-D3(BJ)": 6.4, "CCSD(T)": 4.4, "ωB97M-V in C-PCM": 4.3}, "energy_without_thermal_terms_by_ωB97M-V_kJ_per_mol": -86.9, "centre": "Si2", "centre's_charge": 1.95, "centre's_neighbours": [{"atoms": "Si2–N5", "group": "NH₂(Si), which leaves", "length_ang": 2.06, "bond_order": 0.38, "charge": -0.95, "hydrogen_bonds_accepted": 0}, {"atoms": "Si2–O1", "group": "OH", "length_ang": 1.644, "bond_order": 0.76, "charge": -0.94, "hydrogen_bonds_accepted": 0, "angle_from_the_leaving_atom": 90}, {"atoms": "Si2–O3", "group": "OH", "length_ang": 1.643, "bond_order": 0.75, "charge": -0.94, "hydrogen_bonds_accepted": 0, "angle_from_the_leaving_atom": 91}, {"atoms": "Si2–F4", "group": "F", "length_ang": 1.65, "bond_order": 0.56, "charge": -0.6, "hydrogen_bonds_accepted": 0, "angle_from_the_leaving_atom": 83}, {"atoms": "Si2–F7", "group": "F", "length_ang": 1.679, "bond_order": 0.53, "charge": -0.64, "hydrogen_bonds_accepted": 0, "angle_from_the_leaving_atom": 172}]}, {"point": "saddle 3", "what": "Between the two ends of its descents, Si2–N5 breaks.", "unstable_mode_per_cm": "122i", "that_mode_mostly_changes": ["Si2–N5"], "free_energy_at_25_C_kJ_per_mol": {"ωB97M-V": 2.4, "PBE0-D3(BJ)": 5.4, "r²SCAN-D4": -8.2, "LC-ωPBE-D3(BJ)": 11.6, "CCSD(T)": 8.0, "ωB97M-V in C-PCM": 2.9}, "energy_without_thermal_terms_by_ωB97M-V_kJ_per_mol": -80.3, "centre": "Si2", "centre's_charge": 1.98, "centre's_neighbours": [{"atoms": "Si2–N5", "group": "NH₂(Si), which leaves", "length_ang": 2.398, "bond_order": 0.22, "charge": -0.98, "hydrogen_bonds_accepted": 0}, {"atoms": "Si2–O1", "group": "OH", "length_ang": 1.623, "bond_order": 0.79, "charge": -0.94, "hydrogen_bonds_accepted": 0, "angle_from_the_leaving_atom": 86}, {"atoms": "Si2–O3", "group": "OH", "length_ang": 1.622, "bond_order": 0.79, "charge": -0.94, "hydrogen_bonds_accepted": 0, "angle_from_the_leaving_atom": 87}, {"atoms": "Si2–F4", "group": "F", "length_ang": 1.627, "bond_order": 0.59, "charge": -0.59, "hydrogen_bonds_accepted": 0, "angle_from_the_leaving_atom": 78}, {"atoms": "Si2–F7", "group": "F", "length_ang": 1.649, "bond_order": 0.56, "charge": -0.62, "hydrogen_bonds_accepted": 0, "angle_from_the_leaving_atom": 172}]}, {"point": "the products' complex", "molecules": "SiH₂O₂F₃⁻ + SiH₅N + 3 H₂O", "free_energy_at_25_C_kJ_per_mol": {"ωB97M-V": -32.0, "PBE0-D3(BJ)": -24.9, "r²SCAN-D4": -39.7, "LC-ωPBE-D3(BJ)": -19.2, "CCSD(T)": -29.8, "ωB97M-V in C-PCM": -34.6}, "energy_without_thermal_terms_by_ωB97M-V_kJ_per_mol": -118.8, "centre": "Si2", "centre's_charge": 1.98, "centre's_neighbours": [{"atoms": "Si2–N5", "group": "NH₂(Si), which leaves", "length_ang": 3.87, "bond_order": 0, "charge": -1.0, "hydrogen_bonds_accepted": 1}, {"atoms": "Si2–O1", "group": "OH", "length_ang": 1.659, "bond_order": 0.72, "charge": -0.91, "hydrogen_bonds_accepted": 1}, {"atoms": "Si2–O3", "group": "OH", "length_ang": 1.681, "bond_order": 0.68, "charge": -0.9, "hydrogen_bonds_accepted": 1}, {"atoms": "Si2–F4", "group": "F", "length_ang": 1.645, "bond_order": 0.59, "charge": -0.61, "hydrogen_bonds_accepted": 0}, {"atoms": "Si2–F7", "group": "F", "length_ang": 1.722, "bond_order": 0.48, "charge": -0.63, "hydrogen_bonds_accepted": 1}, {"atoms": "Si2–F8", "group": "F", "length_ang": 1.708, "bond_order": 0.5, "charge": -0.66, "hydrogen_bonds_accepted": 0}]}], "barrier": {"at_25_C_kJ_per_mol": {"ωB97M-V": 45.6, "PBE0-D3(BJ)": 43.7, "r²SCAN-D4": 31.5, "LC-ωPBE-D3(BJ)": 50.7, "CCSD(T)": 59.8, "ωB97M-V in C-PCM": 41.5}, "range_over_the_methods_kJ_per_mol": 28.3, "that_range_as_percent_of_ωB97M-V's_barrier": 62, "by_ωB97M-V_it_runs": "from the separate reactants to saddle 1", "its_parts_by_ωB97M-V_kJ_per_mol": {"energy_in_a_vacuum": -105.7, "the_continuum": 70.3, "zero_point_energy": 13.4, "thermal_enthalpy": -10.1, "minus_T_times_entropy": 77.7}, "the_same_rise_by_the_structures'_B3LYP-D4_kJ_per_mol": 45.1}, "rates": [{"celsius": 25, "barrier_by_ωB97M-V_kJ_per_mol": 45.6, "log10_of_the_rate_per_second_with_1_mol_per_L_of_etchant": {"ωB97M-V": 4.8, "PBE0-D3(BJ)": 5.1, "r²SCAN-D4": 7.3, "LC-ωPBE-D3(BJ)": 3.9, "CCSD(T)": 2.3, "ωB97M-V in C-PCM": 5.5}, "log10_of_the_dilute_rate_constant_from_the_separate_reactants_by_ωB97M-V_L_per_mol_s": 4.8}, {"celsius": 80, "barrier_by_ωB97M-V_kJ_per_mol": 59.1, "log10_of_the_rate_per_second_with_1_mol_per_L_of_etchant": {"ωB97M-V": 4.1, "PBE0-D3(BJ)": 4.4, "r²SCAN-D4": 6.2, "LC-ωPBE-D3(BJ)": 3.4, "CCSD(T)": 2.0, "ωB97M-V in C-PCM": 4.7}}], "net_reaction": {"about": "That bond's reaction with the neutral reagent, between separate molecules in the continuum with no explicit water, each at 1 mol/L but for water, which is pure. Against eight measured equilibria, ωB97M-V's net reactions are 28 kJ/mol (109%) too favourable for the four in which HF replaces a borate's OH, and 6 (47%) off on average for the rest. Against the NBS tables (Wagman et al., J. Phys. Chem. Ref. Data 11, Suppl. 2, 1982), ωB97M-V in SMD hydrates a lone HF 14 kJ/mol (43%) too weakly, and a water 4 kJ/mol (16%) too strongly, which by itself makes the side with HF too high.", "smiles": "F + O[Si](O)(F)N[SiH3] >> N[SiH3] + O[Si](O)(F)F", "free_energy_at_25_C_kJ_per_mol": {"ωB97M-V": -64.5, "PBE0-D3(BJ)": -61.2, "r²SCAN-D4": -70.2, "LC-ωPBE-D3(BJ)": -59.4, "CCSD(T)": -65.1, "ωB97M-V in C-PCM": -66.2}, "energy_without_thermal_terms_by_ωB97M-V_kJ_per_mol": -56.2}, "other_saddles_or_held_points": {"about": "These are the structures' own B3LYP-D4 energies, with no thermal terms, above the reactants' complex. None is on the paths above.", "list": [{"between": ["the reactants' complex", "intermediate 2"], "is_a_saddle": true, "energy_kJ_per_mol": 53.0, "changing_bonds_ang": ["Si–F 2.43", "N–H 1.51", "F–H 1.02"]}]}, "starts_in_the_search": 9501, "series": ["Si–NHSiH₃, with OH or F on the centre, in which what changes is the number of F groups on the centre", "Si(OH)₂F–NHSiH₃ with each etchant"], "structures_ang": {"the separate cluster": ["O 1.959 0.740 -1.423", "Si 1.057 0.473 -0.090", "O 0.198 1.749 0.450", "F 2.207 0.160 1.001", "N -0.049 -0.793 -0.254", "Si -1.603 -1.010 0.503", "H 1.513 0.942 -2.260", "H 0.645 2.540 0.787", "H 0.229 -1.545 -0.888", "H -1.541 -0.565 1.915", "H -2.675 -0.238 -0.178", "H -1.939 -2.452 0.436"], "the reactants' complex": ["O -0.148 1.578 -1.418", "Si 0.871 1.681 -0.163", "O 0.212 1.883 1.300", "F 1.653 3.074 -0.426", "N 1.984 0.372 -0.165", "Si 2.972 -0.192 -1.493", "F -1.582 0.337 2.310", "F -0.917 -1.871 2.520", "O 0.163 -2.037 -0.008", "O -1.667 -0.579 -1.500", "O -3.444 0.322 0.403", "H -0.733 0.763 -1.498", "H -0.471 1.257 1.674", "H -1.222 -0.872 2.446", "H 2.157 -0.126 -2.726", "H 3.380 -1.591 -1.220", "H 4.198 0.626 -1.682", "H -2.372 -0.324 -0.856", "H -0.201 -2.072 0.902", "H 0.794 -1.289 0.013", "H 2.412 0.213 0.752", "H -1.085 -1.199 -0.998", "H -2.810 0.336 1.161", "H -4.146 -0.289 0.672"], "saddle 1": ["O -0.494 1.467 0.402", "Si -1.770 0.496 0.053", "O -2.309 -0.339 1.369", "F -2.995 1.590 -0.014", "N -1.847 -0.174 -1.513", "Si -0.945 -1.457 -2.252", "F -0.220 -1.280 0.186", "F 3.398 0.012 0.153", "O 1.759 -0.891 1.584", "O 1.665 1.485 -1.164", "O 0.751 1.254 2.825", "H 0.306 1.438 -0.197", "H -1.729 -1.097 1.551", "H -2.536 0.267 -2.124", "H -1.461 -1.476 -3.656", "H 0.514 -1.219 -2.368", "H -1.200 -2.817 -1.720", "H 2.571 -0.465 0.906", "H 0.936 -1.086 0.982", "H 1.455 -0.142 2.171", "H 1.470 1.020 -1.993", "H 2.361 0.933 -0.719", "H 0.209 1.422 2.014", "H 0.110 1.059 3.525"], "intermediate 1": ["O 1.494 -0.476 -1.196", "Si 0.395 -1.370 -0.274", "O -1.236 -1.195 -0.703", "F 0.213 0.015 0.757", "N 0.887 -2.303 1.096", "Si 1.050 -1.774 2.729", "F 0.558 -2.730 -1.327", "F -2.668 2.684 -0.032", "O 0.664 2.051 -1.960", "O 0.054 2.755 0.744", "O -1.916 1.204 -1.755", "H 1.852 -0.974 -1.945", "H -1.539 -1.880 -1.316", "H 1.111 -3.279 0.916", "H -0.222 -1.293 3.330", "H 1.504 -2.947 3.525", "H 2.056 -0.695 2.909", "H -2.367 2.024 -0.785", "H 1.035 1.165 -1.731", "H 0.580 2.491 -1.087", "H 0.140 1.784 0.837", "H -0.903 2.884 0.590", "H -1.737 0.311 -1.355", "H -1.007 1.548 -1.970"], "saddle 2": ["O 1.408 0.388 0.922", "Si 0.384 -0.920 1.069", "O 0.643 -2.142 2.178", "F -0.616 -0.125 2.199", "N -1.014 -0.999 -0.085", "Si -1.147 -2.358 -1.225", "F 1.320 -1.759 -0.122", "F -1.353 2.964 0.017", "O 1.843 1.223 -1.637", "O 0.565 2.846 1.724", "O -0.877 1.103 -1.476", "H 1.098 1.234 1.336", "H 1.210 -2.852 1.844", "H -1.895 -0.853 0.419", "H -0.795 -3.646 -0.588", "H -2.567 -2.403 -1.651", "H -0.294 -2.101 -2.403", "H -1.097 1.915 -0.843", "H 1.831 0.867 -0.712", "H 2.247 0.525 -2.174", "H -0.213 2.927 1.093", "H 0.180 2.892 2.612", "H -0.946 0.081 -0.799", "H 0.085 1.193 -1.702"], "intermediate 2": ["O -2.109 0.663 1.551", "Si -1.633 -0.896 1.344", "O -0.220 -1.482 1.945", "F -2.532 -1.870 0.361", "N -0.720 -0.393 -0.433", "Si -0.202 -1.739 -1.504", "F -2.516 -1.430 2.668", "F 1.424 1.464 -0.020", "O -0.739 2.786 0.529", "O 2.204 -0.824 0.886", "O 1.783 1.756 -2.603", "H -1.633 1.412 1.112", "H 0.652 -1.256 1.537", "H -1.411 0.171 -0.941", "H 0.942 -1.276 -2.321", "H 0.198 -2.891 -0.673", "H -1.346 -2.080 -2.373", "H 0.149 2.369 0.349", "H -0.590 3.404 1.260", "H 1.654 1.631 -1.627", "H 2.856 -0.762 1.600", "H 2.034 0.113 0.590", "H 0.065 0.264 -0.261", "H 1.690 0.867 -2.976"], "saddle 3": ["O -2.142 0.620 1.578", "Si -1.704 -0.940 1.495", "O -0.243 -1.470 1.959", "F -2.527 -1.875 0.449", "N -0.686 -0.354 -0.595", "Si -0.220 -1.723 -1.604", "F -2.549 -1.470 2.808", "F 1.503 1.583 -0.056", "O -0.721 2.682 0.640", "O 2.112 -0.701 0.950", "O 1.922 1.673 -2.641", "H -1.604 1.355 1.172", "H 0.609 -1.176 1.534", "H -1.425 0.198 -1.040", "H 0.844 -1.341 -2.568", "H 0.289 -2.820 -0.752", "H -1.417 -2.171 -2.350", "H 0.184 2.329 0.400", "H -0.574 3.296 1.375", "H 1.764 1.625 -1.661", "H 2.744 -0.618 1.679", "H 1.974 0.227 0.603", "H 0.088 0.302 -0.419", "H 1.782 0.768 -2.956"], "the products' complex": ["O 1.360 -0.351 -0.229", "Si 0.712 -0.606 -1.735", "O -0.046 0.620 -2.600", "F 0.797 -2.115 -2.385", "N -0.146 -0.878 2.029", "Si -0.786 -2.500 1.973", "F -0.824 -1.028 -1.081", "F 2.211 -0.233 -2.464", "O -2.375 0.815 0.351", "O 1.715 2.272 0.538", "O -0.693 2.750 -0.813", "H 0.771 -0.562 0.553", "H 1.709 1.330 0.241", "H -0.847 -0.135 1.994", "H -1.030 -3.074 3.324", "H 0.179 -3.387 1.277", "H -2.064 -2.464 1.228", "H 0.511 -0.674 2.785", "H -1.856 1.595 0.053", "H -1.938 0.082 -0.122", "H 0.554 1.077 -3.207", "H 2.488 2.668 0.108", "H 0.145 2.711 -0.297", "H -0.547 2.088 -1.521"]}, "run_times": ["search by a learned potential (OrbMol-v2) plus a model of solvation (24 atoms): 707 s on 32 vCPUs (AMD EPYC).", "convergence of saddles, with the descents to their ends, by B3LYP-D4 in C-PCM water, in PySCF, 4 runs (24 atoms): 586 to 634 s each on 8 vCPUs (AMD EPYC, Intel Xeon).", "relaxation of the lowest candidates by B3LYP-D4 in C-PCM water, in PySCF, 4 runs (24 atoms): 320 to 380 s each on 8 vCPUs (AMD EPYC).", "vibrations by B3LYP-D4 in C-PCM water, in PySCF, 7 runs (24 atoms): 585 to 790 s each on 16 vCPUs (AMD EPYC, Intel Xeon).", "search by a learned potential (OrbMol-v2) plus a model of solvation, 2 runs (12 atoms): 90 to 333 s each on 16 vCPUs (AMD EPYC).", "relaxation of the lowest candidates by B3LYP-D4 in C-PCM water, in PySCF, 5 runs (2 to 12 atoms): 12 to 185 s each on 4 vCPUs (AMD EPYC).", "vibrations by B3LYP-D4 in C-PCM water, in PySCF, 5 runs (2 to 12 atoms): 7 to 370 s each on 4 vCPUs (AMD EPYC).", "search by a learned potential (OrbMol-v2) plus a model of solvation, 3 runs (2 to 7 atoms): 11 to 118 s each on 4 vCPUs (AMD EPYC).", "def2-TZVPD single points in PySCF, in four functionals in SMD water, and in ωB97M-V also in C-PCM and a vacuum, 12 runs (2 to 24 atoms): 11 to 720 s each on 4 vCPUs (AMD EPYC, Intel Xeon)."]}